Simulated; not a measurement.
{"what": "The passage of one Pd atom through monolayer h-BN with a Stone–Wales defect.", "series": ["Metals through monolayer h-BN with a Stone–Wales defect (the metal changes)", "Pd through openings in monolayer h-BN (the opening changes)", "Pd through sheets with a Stone–Wales defect (the sheet changes)"], "method": "Plane-wave PAW DFT in our DFT code, with a smooth cutoff about 510 eV, Gaussian smearing of 0.01 eV, a dipole correction and a search for lower electronic states at each minimum and top. Structures, and every value that names no other method, are from r²SCAN+rVV10 on Γ alone, at its own lattice constant. The values of HSE06+rVV10, rev-vdW-DF2, RPBE are single points at those structures, and not their own minima or saddles. HSE06's rVV10 has our DFT code's own fitted damping. RPBE has no dispersion. The periodic cell is neutral, with one guest, and the sheet free-standing, with no substrate, metal film or field. Energies are static, with no zero-point or thermal terms, and with collinear spin and no spin–orbit coupling.", "search": "The learned potential PET-MAD-S 1.6 proposed the structures: it dropped the atom on up to ten spots of each face (or of one, where they're alike) and put it at 16 random places in the sheet, all within 2.5 Å of the defect's middle, and relaxed 15 ways through, of which 1 had its minima relaxed in DFT. The minima and tops given here were then relaxed in r²SCAN+rVV10, with every atom free and the cell fixed, the tops by a climbing elastic band. The atom was also dropped into the widest channel in r²SCAN+rVV10 itself. The path is the lowest over all those hops, which may be joined through copies by symmetry. Hops that looked far lower than the highest weren't climbed. No path was tried on which the atom stays behind in place of one of the sheet's, so a lower route may exist.", "lab_check": "The barriers are unchecked, as we found no measured one for a metal's passage through a known opening. Against related measurements, mostly on supported sheets or bulk crystals, r²SCAN+rVV10 missed two of our marks. Taking a top under the free atom's energy plus 0.3 eV as passable, it gave 4 of 5 reported outcomes (3 of them inferred with DFT's help), but not the only one that was blocked, Au at bilayer silica. For K on graphene it gave a binding 46% (0.46 eV) stronger, and a height just over 7% lower, than those on graphite, against marks of 25% and 7%. It met our marks on 6 bond lengths in graphene's holes (1.2% off on average; 4 are EXAFS fits of N-doped carbon powders) and on adatoms' sites and magnetism (5 of 6 right, but not Co's site).", "known_errors": "The search can miss a lower path or minimum. A second one, with other random starts and twice the effort, moved 5 of 58 random cases' barriers by over 0.1 eV: one down by 0.4 eV (53%), and four up by 8 to 14%. Another learned potential led DFT to a barrier over 0.1 eV lower in 2 of 27 (by 4 to 5%), and to such a deeper minimum in 1 of 28 (by 7% of its binding). Cells about twice as large moved 10 barriers by 0.05 eV on average (1.5% of their mean, but 45% of the smallest), and their binding energies by up to 7%, though the cases that depend most on the k-mesh weren't among them. In 4 cases VASP, on the same structures, differed by up to 0.02 eV in the barrier (at most 8%) and up to 0.13 eV in the binding energy (29% of that one).", "definitions": "A minimum counts if the guest has pulled none of the sheet's atoms from its place and lies within 3.3 Å of the defect's axis, or else only where no other was found. A landing is the lowest such one that an atom dropped from that side relaxed into, which can lie within the sheet, or at which the proposed paths stopped at over 0.5 Å from the middle on that side, if the way from there has the same top. A barrier is the path's top over that landing, so it leaves out the energy to get away again afterwards. The binding energy is the free atom's and the empty sheet's, less that of the deepest minimum that counts, which needn't lie on the path. A height is over the sheet's middle plane, as that lies about the atom. The solid metal is fcc Pd.", "empty_sheet": {"cell": "B36N36", "unstrained_lattice_constant_A": 2.499, "faces_are_alike": false, "widest_straight_channel_radius_to_the_nuclei_A": 1.52, "buckling_A": 1.64, "cell_moment_muB": {"r²SCAN+rVV10": 0.0, "HSE06+rVV10": 0.0, "rev-vdW-DF2": 0.0, "RPBE": 0.0}, "highest_filled_and_lowest_empty_level_from_the_upper_vacuum_eV": {"r²SCAN+rVV10": [-5.66, -1.74], "HSE06+rVV10": [-6.22, -1.52]}, "about": "This is the lowest form that was found from starts near the plain cut. One whose atoms have hopped to other sites could be lower.", "largest_move_as_the_opening_relaxed_A": 0.89}, "free_atom_moment_muB": {"r²SCAN+rVV10": 0.0, "HSE06+rVV10": 0.0, "rev-vdW-DF2": 0.0, "RPBE": 0.0}, "outcome": "In the atom's deepest minimum the rotated bond has turned back, so the defect is gone, which gains the sheet alone 7.2 eV in r²SCAN+rVV10. The lowest path that was found goes by way of that healed sheet, so its top is no barrier for passing through the defect, and neither that nor a binding energy is given.", "landing_from_above": {"height_A": 1.85, "nearest_neighbours_A": {"N": [2.25], "B": [2.31, 2.31, 2.35]}, "guest_hirshfeld_moment_muB": 0.0, "guest_bader_charge_e": 0.09, "largest_move_of_a_sheet_atom_A": 0.1, "cell_moment_muB": {"r²SCAN+rVV10": 0.0, "HSE06+rVV10": 0.0, "rev-vdW-DF2": 0.0, "RPBE": 0.0}, "highest_filled_and_lowest_empty_level_from_the_upper_vacuum_eV": {"r²SCAN+rVV10": [-4.76, -2.57], "HSE06+rVV10": [-5.41, -2.3]}}, "landing_from_below": {"height_A": -2.19, "nearest_neighbours_A": {"B": [2.01, 2.02]}, "guest_hirshfeld_moment_muB": 0.0, "guest_bader_charge_e": -0.36, "largest_move_of_a_sheet_atom_A": 0.73, "cell_moment_muB": {"r²SCAN+rVV10": 0.0, "HSE06+rVV10": 0.0, "rev-vdW-DF2": 0.0, "RPBE": 0.0}, "highest_filled_and_lowest_empty_level_from_the_upper_vacuum_eV": {"r²SCAN+rVV10": [-4.87, -2.59], "HSE06+rVV10": [-5.44, -2.39]}}, "deepest_minimum": {"height_A": 2.09, "nearest_neighbours_A": {"N": [2.12]}, "guest_hirshfeld_moment_muB": 0.0, "guest_bader_charge_e": 0.06, "sheet_bonds_opened": ["B–B from 1.69 to 2.53 Å", "N–N from 1.45 to 2.51 Å"], "sheet_bonds_made": ["B–N from 2.47 to 1.44 Å", "B–N from 2.64 to 1.46 Å"], "largest_move_of_a_sheet_atom_A": 1.05, "cell_moment_muB": {"r²SCAN+rVV10": 0.0, "HSE06+rVV10": 0.0, "rev-vdW-DF2": 0.0, "RPBE": 0.0}, "highest_filled_and_lowest_empty_level_from_the_upper_vacuum_eV": {"r²SCAN+rVV10": [-4.64, -2.44], "HSE06+rVV10": [-5.28, -2.15]}}, "top_of_the_path": {"nearest_neighbours_A": {"N": [2.11], "B": [2.45]}, "guest_hirshfeld_moment_muB": 0.0, "guest_bader_charge_e": 0.05, "sheet_bonds_opened": ["N–N from 1.45 to 2.15 Å"], "largest_move_of_a_sheet_atom_A": 1.48, "cell_moment_muB": {"r²SCAN+rVV10": 0.0, "HSE06+rVV10": 0.0, "rev-vdW-DF2": 0.0, "RPBE": 0.0}, "highest_filled_and_lowest_empty_level_from_the_upper_vacuum_eV": {"r²SCAN+rVV10": [-4.39, -3.01], "HSE06+rVV10": [-4.95, -2.76]}, "energy_of_bending_the_sheet_alone_eV": 1.55}, "path": {"about": "From above to below, in r²SCAN+rVV10. Energies count from the landing from above, and the images' include the smearing's entropy.", "steps": [{"minimum_eV": 0.0, "height_A": 1.85, "nearest_neighbours_A": {"N": [2.25], "B": [2.31, 2.31, 2.35]}}, {"hop": "climbed", "top_eV": 0.27, "images_height_A": [1.85, 1.74, 1.73, 1.85, 2.15, 2.19], "images_eV": [0.0, 0.13, 0.27, 0.15, -0.16, -0.35], "images_cell_moment_muB": [0, 0, 0, 0, 0, 0]}, {"minimum_eV": -0.35, "height_A": 2.19, "nearest_neighbours_A": {"B": [2.01, 2.02]}}, {"hop": "climbed", "top_eV": 0.39, "images_height_A": [2.19, 2.13, 2.12, 2.12, 2.1, 2.13, 2.1, 2.13, 2.09], "images_eV": [-0.35, 0.39, -5.06, -6.49, -6.6, -6.4, -6.6, -6.4, -6.61], "images_cell_moment_muB": [0, 0, 0, 0, 0, 0, 0, 0, 0], "its_dips_relaxed": [{"minimum_eV": -6.6, "height_A": 2.1, "nearest_neighbours_A": {"N": [2.12]}}, {"minimum_eV": -6.61, "height_A": 2.1, "nearest_neighbours_A": {"N": [2.12]}}]}, {"minimum_eV": -6.61, "height_A": 2.09, "nearest_neighbours_A": {"N": [2.12]}}, {"hop": "climbed", "top_eV": 0.38, "images_height_A": [2.09, 2.13, 2.12, 1.7, 0.38, -1.55, -1.99, -2.09, -2.1], "images_eV": [-6.61, -6.4, -6.33, -0.93, 0.38, -0.77, -6.16, -6.61, -6.61], "images_cell_moment_muB": [0, 0, 0, 0, 0, 0, 0, 0, 0]}, {"minimum_eV": -6.61, "height_A": -2.1, "nearest_neighbours_A": {"N": [2.12]}}, {"hop": "not climbed, as it looked far lower than the highest"}, {"minimum_eV": -6.61, "height_A": -2.1, "nearest_neighbours_A": {"N": [2.12]}}, {"hop": "not climbed, as it looked far lower than the highest"}, {"minimum_eV": -6.61, "height_A": -2.09, "nearest_neighbours_A": {"N": [2.12]}}, {"hop": "climbed", "images_height_A": [-2.09, -2.11, -2.14, -2.24, -2.1, -2.1, -2.1, -2.12, -2.1], "images_eV": [-6.61, -6.58, 2.0, 0.57, 0.49, 0.62, 0.72, 0.57, 0.45], "images_cell_moment_muB": [0, 0, 0, 0, 0, 0, 0, 0, 0], "its_dips_relaxed": [{"minimum_eV": 0.49, "height_A": -2.1, "nearest_neighbours_A": {"N": [2.11], "B": [2.4, 2.44]}}]}, {"minimum_eV": 0.45, "height_A": -2.1, "nearest_neighbours_A": {"N": [2.13], "B": [2.31]}}, {"hop": "climbed", "top_eV": 0.61, "images_height_A": [-2.1, -2.14, -2.12, -2.08, -2.08], "images_eV": [0.45, 0.61, 0.52, 0.43, 0.42], "images_cell_moment_muB": [0, 0, 0, 0, 0]}, {"minimum_eV": 0.42, "height_A": -2.08, "nearest_neighbours_A": {"N": [2.11], "B": [2.32]}}, {"hop": "climbed", "top_eV": 0.55, "images_height_A": [-2.08, -2.14, -2.22, -2.22, -2.28], "images_eV": [0.42, 0.55, 0.44, 0.38, 0.34], "images_cell_moment_muB": [0, 0, 0, 0, 0]}, {"minimum_eV": 0.34, "height_A": -2.28, "nearest_neighbours_A": {"N": [2.12], "B": [2.23]}}, {"hop": "climbed", "top_eV": 0.38, "images_height_A": [-2.28, -2.22, -2.22, -2.21, -2.19], "images_eV": [0.34, 0.38, 0.08, -0.3, -0.35], "images_cell_moment_muB": [0, 0, 0, 0, 0]}, {"minimum_eV": -0.35, "height_A": -2.19, "nearest_neighbours_A": {"B": [2.01, 2.02]}}], "crosses_this_far_from_the_axis_A": 1.7}, "structures": {"about": "Cartesian positions in Å, from r²SCAN+rVV10, of the guest and of 24 of the sheet's atoms about its way.", "cell": [[14.996, 0.0, 0.0], [-7.498, 12.987, 0.0], [0.0, 0.0, 14.0]], "empty": ["B -0.38 -0.44 -0.41", "N 0.29 0.62 0.12", "B -1.72 2.45 0.18", "N -0.36 1.90 0.38", "B -3.06 4.65 0.12", "N -1.79 3.93 0.28", "B 0.43 -1.92 -0.59", "B 1.76 0.66 0.34", "N 2.94 -0.26 0.14", "B 0.75 2.72 0.72", "N 1.98 1.99 0.79", "B -0.60 4.75 0.47", "N 0.67 4.13 0.76", "N -0.64 6.19 0.33", "B 4.28 0.40 0.23", "B 3.22 2.64 0.67", "N 4.40 1.84 0.42", "B 1.93 4.80 0.64", "N 3.19 4.07 0.66", "N 1.89 6.21 0.39", "B -3.01 0.27 -0.32", "N -1.82 -0.55 -0.58", "B -4.26 2.45 -0.03", "N -2.97 1.72 -0.06"], "landing_from_above": ["Pd 0.52 -0.95 1.57", "B -0.39 -0.43 -0.48", "N 0.27 0.67 0.04", "B -1.72 2.46 0.12", "N -0.35 1.93 0.28", "B -3.06 4.66 0.10", "N -1.79 3.93 0.25", "B 0.44 -1.90 -0.58", "B 1.75 0.61 0.40", "N 2.96 -0.26 0.08", "B 0.75 2.72 0.71", "N 1.96 1.96 0.85", "B -0.60 4.75 0.46", "N 0.66 4.13 0.77", "N -0.64 6.18 0.33", "B 4.29 0.40 0.19", "B 3.21 2.62 0.70", "N 4.40 1.83 0.43", "B 1.93 4.80 0.68", "N 3.19 4.06 0.69", "N 1.89 6.21 0.44", "B -3.02 0.27 -0.37", "N -1.84 -0.55 -0.65", "B -4.26 2.46 -0.06", "N -2.97 1.72 -0.12"], "landing_from_below": ["Pd 0.58 -0.88 -2.66", "B -0.49 -0.23 -1.09", "N 0.26 0.60 -0.25", "B -1.74 2.44 0.03", "N -0.39 1.84 0.21", "B -3.06 4.64 0.10", "N -1.80 3.91 0.20", "B 0.55 -2.05 -1.01", "B 1.74 0.63 0.01", "N 2.95 -0.28 -0.14", "B 0.72 2.66 0.55", "N 1.95 1.93 0.54", "B -0.61 4.72 0.42", "N 0.66 4.07 0.67", "N -0.63 6.16 0.34", "B 4.28 0.39 0.02", "B 3.19 2.60 0.51", "N 4.38 1.83 0.25", "B 1.91 4.76 0.63", "N 3.17 4.03 0.62", "N 1.89 6.19 0.50", "B -3.06 0.29 -0.49", "N -1.91 -0.51 -0.86", "B -4.28 2.47 -0.13", "N -3.00 1.74 -0.24"], "deepest_minimum": ["Pd 0.62 -0.37 2.14", "B -0.64 0.37 0.07", "N 0.63 -0.36 0.01", "B -1.88 2.53 0.00", "N -0.63 1.81 0.01", "B -3.12 4.69 -0.01", "N -1.88 3.97 -0.01", "B 0.62 -1.82 0.08", "B 1.89 0.37 0.07", "N 3.13 -0.36 0.01", "B 0.62 2.53 0.00", "N 1.88 1.81 0.01", "B -0.63 4.69 -0.02", "N 0.62 3.97 -0.02", "N -0.62 6.13 -0.02", "B 4.38 0.36 0.00", "B 3.13 2.53 -0.01", "N 4.38 1.80 0.00", "B 1.88 4.69 -0.02", "N 3.13 3.97 -0.02", "N 1.87 6.13 -0.02", "B -3.13 0.36 0.01", "N -1.88 -0.36 0.02", "B -4.37 2.53 0.00", "N -3.13 1.80 0.01"], "top_of_the_path": ["Pd 0.68 4.20 -2.62", "B -0.46 -0.34 0.43", "N 0.49 0.09 -0.34", "B -1.79 2.49 -0.37", "N -0.56 1.91 -0.79", "B -3.09 4.68 -0.13", "N -1.85 3.97 -0.30", "B 0.52 -1.90 0.49", "B 1.87 0.52 -0.39", "N 3.05 -0.31 -0.16", "B 0.65 2.61 -0.76", "N 1.94 1.91 -0.66", "B -0.63 4.74 -0.40", "N 0.65 4.06 -0.51", "N -0.64 6.18 -0.21", "B 4.35 0.39 -0.18", "B 3.18 2.59 -0.48", "N 4.40 1.83 -0.30", "B 1.91 4.76 -0.46", "N 3.17 4.02 -0.42", "N 1.88 6.18 -0.21", "B -3.05 0.34 0.27", "N -1.86 -0.48 0.58", "B -4.30 2.49 -0.01", "N -3.03 1.76 -0.03"]}, "run_times": ["relaxation with r²SCAN+rVV10 in our DFT code (2 atoms): 4 s on 8 vCPUs (AMD EPYC).", "starting structures, relaxed by the learned potential PET-MAD-S 1.6 (72 atoms): 128 s on 4 vCPUs (AMD EPYC).", "r²SCAN+rVV10 relaxations in our DFT code, with searches for lower electronic states, 26 runs (72 to 73 atoms): 30 to 148 s each on 16 vCPUs (AMD EPYC, Intel Xeon).", "a search for resting places and paths, by the learned potential PET-MAD-S 1.6 (73 atoms): 2,760 s on 8 vCPUs (AMD EPYC).", "r²SCAN+rVV10 climbing elastic band in our DFT code, with a search for lower electronic states at its top, 7 runs (73 atoms): 194 to 632 s each on 16 vCPUs (AMD EPYC).", "single points in our DFT code, with searches for lower electronic states, by r²SCAN+rVV10, rev-vdW-DF2, RPBE, 6 runs (1 to 73 atoms): 46 to 225 s each on 16 vCPUs (AMD EPYC).", "HSE06+rVV10 single point in our DFT code, started from r²SCAN+rVV10's, with searches for lower electronic states, 6 runs (1 to 73 atoms): 18 to 26 s each on one H200.", "single points in our DFT code, with searches for lower electronic states, by r²SCAN+rVV10 (72 atoms): 59 s on 16 vCPUs (AMD EPYC).", "r²SCAN+rVV10 relaxation of the solid metal in our DFT code (1 atoms): 19 s on 8 vCPUs (AMD EPYC)."]}